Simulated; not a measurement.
{"formula": "CaYRhGe2", "space_group": "C2/m", "property": "Bader charges", "method": {"name": "r²SCAN, with Bader's analysis of the density", "program": "our DFT code", "known_error": "In our tests on over 100 crystals, our DFT code's and VASP's mean charges of an element differed by 0.01 e in the median, and by about 0.3 e at most, in perchlorates, where our DFT code's match a calculation with all the electrons."}, "notes": ["Sites are numbered by element in the order of the structure's list, and are given only where an element's atoms differ by 0.05 e or more.", "A Bader charge is not an oxidation state: in a salt it's usually smaller, and in an alloy it also counts how the atoms share the space.", "Our own script averages the atoms' charges, and gives any maximum of the density on a bond between two like atoms of a non-metal or metalloid to those atoms.", "Electrons between the atoms, as in an electride, count as an atom's unless the density has a maximum there."], "structure": {"cell": {"a": 10.778, "b": 4.329, "c": 10.248, "beta": 118.27}, "sites": [["Ca", "4i", 0.1826, 0, 0.1056], ["Y", "4i", 0.005, 0, 0.3275], ["Rh", "4i", 0.268, 0, 0.6185], ["Ge", "4i", 0.3565, 0, 0.433], ["Ge", "4i", 0.493, 0, 0.1277]], "relaxed_in": "r²SCAN", "starting_structure": "a calculated one from the Open Quantum Materials Database"}, "values": {"mean_charges_e": {"Ca": 1.35, "Y": 1.67, "Rh": -1.05, "Ge": -0.98}, "charges_of_unlike_sites_e": {"Ge1": -0.51, "Ge2": -1.46}, "mean_basin_volumes_Å3": {"Ca": 14.6, "Y": 16.1, "Rh": 22.6, "Ge": 26.0}}, "ground_state": {"method": "r²SCAN", "program": "our DFT code", "energy_above_hull_meV_per_atom": 7, "magnetic_order": "none"}, "run_times": {"this_property": ["Our DFT code, r²SCAN single point with Bader charges (10 atoms, 480 k-points): 15 s on 16 vCPUs (AMD EPYC)."]}}